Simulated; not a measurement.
{"formula": "CdBeS2", "space_group": "I-42d", "property": "electronic permittivity and Born charges", "method": {"name": "HSE06 perturbation theory, with the ions held, on the structure from r²SCAN", "program": "dft", "known_error": "In our tests of HSE06 on 19 crystals without moments, the electronic permittivity was typically 2% from the measured one, and at worst 35% too low."}, "notes": ["Those differ slightly, which adds to the error of any difference between the runs, and can by itself fail a check.", "The indices and the reflectance, at normal incidence, hold well below the gap and above the vibrations, and the polarisability is by Clausius and Mossotti's relation. A single permittivity is a mean over directions, and the single index and the reflectance follow from the mean electronic permittivity. The principal indices are listed lowest first, and the birefringence is their spread.", "Tensors have x along a and y in the plane of a and b, and a Born tensor is that of the atom at its site's listed position, with a row for each direction of the field.", "The structure's stability wasn't tested in HSE06.", "The remaining notes are on the crystal's structure and ground state.", "The gap in r²SCAN is typically 20 to 30% too narrow, by our tests."], "caution": "Some of these results are doubtful; see the notes after them.", "values": {"electronic_permittivity": 5.19, "refractive_index": 2.28, "principal_refractive_indices": [2.227, 2.305, 2.305], "birefringence": 0.078, "reflectance_below_the_gap": 0.152, "electronic_polarisability_Å3_per_formula_unit": 10.6, "electronic_permittivity_tensor": [[5.31, 0, 0], [0, 5.31, 0], [0, 0, 4.96]], "born_charges_e": [{"site": "Cd", "mean": 2.17, "tensor": [[2.25, -0.12, 0], [0.12, 2.25, 0], [0, 0, 1.99]]}, {"site": "Be", "mean": 1.79, "tensor": [[1.76, 0.16, 0], [-0.16, 1.76, 0], [0, 0, 1.86]]}, {"site": "S", "mean": -1.98, "tensor": [[-1.95, 0, 0], [0, -2.06, 0.29], [0, 0.23, -1.92]]}]}, "structure": {"cell": {"a": 5.47, "c": 10.183}, "sites": [["Cd", "4a", 0, 0, 0], ["Be", "4b", 0, 0, 0.5], ["S", "8d", 0.3137, 0.25, 0.125]], "relaxed_in": "r²SCAN", "starting_structure": "a calculated one from the Alexandria database"}, "ground_state": {"method": "r²SCAN", "program": "dft", "energy_above_hull_meV_per_atom": 36, "magnetic_order": "none"}, "notes_on_the_results": {"notes": ["The field's k-mesh was a little too coarse. So HSE06's response is corrected by two thirds of the change that r²SCAN shows from that mesh to a converged one, since HSE06's electronic permittivity changed by about that share in our tests. Uncorrected, the mean electronic permittivity is 5.09."]}, "run_times": {"this_property": ["HSE06 single point (8 atoms, 32 k-points): 13 s on 16 vCPUs (AMD EPYC).", "HSE06 DFPT permittivity and Born charges with their ground state (8 atoms, 32 k-points): 5.0 min on 16 vCPUs (AMD EPYC).", "r²SCAN DFPT permittivity and Born charges with their ground state (8 atoms, 32 k-points): 39 s on 4 vCPUs (AMD EPYC).", "r²SCAN DFPT permittivity and Born charges with their ground state (8 atoms, 5×5×5 k-mesh, further k-points of its own for the field's response): 11 s on 16 vCPUs (AMD EPYC).", "Together these used 89 vCPU-minutes."]}}